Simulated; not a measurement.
{"material": "amorphous LaNbO₄ on Si", "family": "amorphous insulators on silicon, germanium and other cubic channels", "design": {"channel": "Si", "host": "Nb", "guest": "La", "share": 0.5, "nitrogen": 0}, "what": "one periodic stack of amorphous LaNbO₄ and Si(001), with two interfaces", "formula": "La18Nb18O88Si88", "method": "A stack is periodic, with two abrupt interfaces on Si(001), and has no native oxide, interlayer, hydrogen or fixed charge. The insulator has just enough extra anions to take the electrons of the faces' cut bonds. The insulator was melted and quenched between the faces by the learned potential PET-MAD, with every mass set to 25 u, under restraints that keep the channel whole, its back bonds free of anions, the anions apart and the film unpolarised. Then r²SCAN relaxed it for up to about eight steps at one k-point, with the channel's inner planes held, and lined up the two sides by the potentials at their atoms. The insulator's edges are medians over 6 cells of the glass alone, which PET-MAD quenched and r²SCAN relaxed. They are from PBE0 with 1/ε∞ of exact exchange, in one snapshot of PET-MAD's zero-point and 300 K vibrations. The channel's edges are HSE06's at r²SCAN's lattice, with the valence edge raised as spin–orbit coupling raises r²SCAN's. The code is our DFT code, but for the channel's lattice and spin–orbit shift and the glass's ε∞, which are VASP's.", "check_against_measurements": {"summary": "This method failed its check, against internal photoemission from one group on 12 channels and photoemission from seven groups on silicon. Between channels, a change in the insulator's conduction edge over the channel's valence edge was 0.68 eV off (root mean square), where 0.5 was allowed and predicting no change gives 0.70. A change of insulator was 0.69 eV off for electrons, against 0.64, and 0.87 for holes, against 0.92. Without silica, both were about twice as far off as predicting no change. Against internal photoemission, the conduction edges of insulators other than silica lay 0.5 eV too low on silicon, on average, and 0.5 eV too high on germanium. Barriers for holes were 0.7 eV too high on average, and Al₂O₃'s and HfO₂'s on silicon 0.9 to 2.3 eV too high. Nine of the alloy channels weren't compared, SiGe among them. The channel's gap, which the barrier for electrons subtracts, is unchecked, as are the density, the permittivity and the bonds.", "properties": {}}, "caveats": ["The potential feels no long-range field, and it sets where the ions near the interface end up, and so the interface's dipole. Melting eight pairs again in r²SCAN moved their mean barriers by up to 0.7 eV, and the standard errors leave that out.", "A stack has a gap if r²SCAN gives it over 0.3 eV at its one k-point. The others are averaged in, and the mean is unsound if they are the majority.", "By our own rule, a cell is partly crystallised if its cations' strongest Bragg peak is over half a perfect crystal's. Glassy ones have 0.15 to 0.4 of it, and some lie between.", "The hybrid's gaps of these glasses can miss those of real films by about 2 eV either way. Silica's is 9.9 eV against a measured 8.9 (Afanas'ev and Stesmans, 2000)."], "against_photoemission": "This very pair wasn't compared. In the check's AlLaO₃ on Si, the insulator's conduction edge over the channel's valence edge is within 0.1 eV of one group's measured value, and the barrier for holes is 0.36 eV above what follows from that group's gap of the insulator. In the check's LaLuO₃ on Si, the insulator's conduction edge over the channel's valence edge is 0.12 eV below one group's measured value, and the barrier for holes is 0.21 eV above what follows from that group's gap of the insulator. In the check's LaScO₃ on Si, the insulator's conduction edge over the channel's valence edge is 0.18 eV below one group's measured value, and the barrier for holes is within 0.1 eV of what follows from that group's gap of the insulator. This design may miss by another amount.", "this_stack": {"electron_barrier_ev": 0.977, "hole_barrier_ev": 3.27, "r2scan_gap_at_one_k_point_ev": 0.964}, "mean_of_all_stacks": {"electron_barrier_ev": 1.068, "hole_barrier_ev": 3.179, "percent_with_a_gap": 100.0}, "partly_crystallised": false, "strongest_bragg_peak_of_the_cations": 0.259, "mean_atom_of_the_channel_faces": {"bonds_to_insulator_anions": 2.0, "bonds_to_insulator_cations": 0.0, "bonds_along_the_face": 0.0, "share_with_under_four_bonds": 0.0}, "largest_force_left_ev_angstrom": 0.367, "quench_ps": 14.4, "structure_from_learned_potential": {"lattice_angstrom": [[10.88, 0.0, 0.0], [0.0, 10.88, 0.0], [0.0, 0.0, 33.049]], "sites_fractional": [["Si", 0.9716, 0.9816, 0.4133], ["Si", 0.275, 0.2753, 0.4129], ["Si", 0.015, 0.5361, 0.4102], ["Si", 0.2383, 0.7225, 0.4165], ["Si", 0.5296, 0.0256, 0.4149], ["Si", 0.7214, 0.2456, 0.4118], ["Si", 0.4844, 0.4779, 0.4108], ["Si", 0.774, 0.7682, 0.4065], ["Si", 0.1245, 0.3795, 0.3738], ["Si", 0.3796, 0.1273, 0.373], ["Si", 0.1311, 0.8771, 0.3762], ["Si", 0.3743, 0.6233, 0.3713], ["Si", 0.6204, 0.3759, 0.3671], ["Si", 0.8729, 0.133, 0.3736], ["Si", 0.6252, 0.8806, 0.3707], ["Si", 0.8817, 0.6328, 0.3651], ["Si", 0.0014, 0.2527, 0.3314], ["Si", 0.2518, 0.0013, 0.3321], ["Si", 0.0099, 0.7604, 0.3285], ["Si", 0.249, 0.4994, 0.3297], ["Si", 0.4975, 0.2475, 0.3281], ["Si", 0.7526, 0.0046, 0.3298], ["Si", 0.4999, 0.7511, 0.3304], ["Si", 0.7513, 0.5016, 0.3285], ["Si", 0.125, 0.125, 0.288], ["Si", 0.375, 0.375, 0.288], ["Si", 0.125, 0.625, 0.288], ["Si", 0.375, 0.875, 0.288], ["Si", 0.625, 0.125, 0.288], ["Si", 0.875, 0.375, 0.288], ["Si", 0.625, 0.625, 0.288], ["Si", 0.875, 0.875, 0.288], ["Si", 0.0, 0.0, 0.2469], ["Si", 0.25, 0.25, 0.2469], ["Si", 0.0, 0.5, 0.2469], ["Si", 0.25, 0.75, 0.2469], ["Si", 0.5, 0.0, 0.2469], ["Si", 0.75, 0.25, 0.2469], ["Si", 0.5, 0.5, 0.2469], ["Si", 0.75, 0.75, 0.2469], ["Si", 0.125, 0.375, 0.2057], ["Si", 0.375, 0.125, 0.2057], ["Si", 0.125, 0.875, 0.2057], ["Si", 0.375, 0.625, 0.2057], ["Si", 0.625, 0.375, 0.2057], ["Si", 0.875, 0.125, 0.2057], ["Si", 0.625, 0.875, 0.2057], ["Si", 0.875, 0.625, 0.2057], ["Si", 0.0, 0.25, 0.1646], ["Si", 0.25, 0.0, 0.1646], ["Si", 0.0, 0.75, 0.1646], ["Si", 0.25, 0.5, 0.1646], ["Si", 0.5, 0.25, 0.1646], ["Si", 0.75, 0.0, 0.1646], ["Si", 0.5, 0.75, 0.1646], ["Si", 0.75, 0.5, 0.1646], ["Si", 0.125, 0.125, 0.1234], ["Si", 0.375, 0.375, 0.1234], ["Si", 0.125, 0.625, 0.1234], ["Si", 0.375, 0.875, 0.1234], ["Si", 0.625, 0.125, 0.1234], ["Si", 0.875, 0.375, 0.1234], ["Si", 0.625, 0.625, 0.1234], ["Si", 0.875, 0.875, 0.1234], ["Si", 0.9976, 0.0056, 0.0826], ["Si", 0.2489, 0.2467, 0.0801], ["Si", 0.0054, 0.4979, 0.0808], ["Si", 0.2457, 0.753, 0.0824], ["Si", 0.504, 0.997, 0.0808], ["Si", 0.7501, 0.2472, 0.0837], ["Si", 0.4996, 0.5028, 0.0833], ["Si", 0.75, 0.7469, 0.0809], ["Si", 0.1199, 0.3658, 0.0364], ["Si", 0.3804, 0.1223, 0.0391], ["Si", 0.1226, 0.8842, 0.0418], ["Si", 0.3709, 0.6251, 0.0427], ["Si", 0.6313, 0.3785, 0.0449], ["Si", 0.8663, 0.1216, 0.0407], ["Si", 0.6226, 0.867, 0.0376], ["Si", 0.8865, 0.6296, 0.0403], ["Si", 0.9575, 0.2674, 0.9971], ["Si", 0.2642, 0.9846, 0.9987], ["Si", 0.9879, 0.7789, 0.9985], ["Si", 0.276, 0.4736, 0.0022], ["Si", 0.4969, 0.2696, 0.0027], ["Si", 0.7677, 0.9733, 0.9979], ["Si", 0.4685, 0.7654, 0.9977], ["Si", 0.7688, 0.4903, 0.0038], ["O", 0.1005, 0.0037, 0.54], ["O", 0.2391, 0.8818, 0.7851], ["O", 0.2787, 0.7804, 0.7093], ["La", 0.9055, 0.6484, 0.5624], ["O", 0.0281, 0.3476, 0.7691], ["O", 0.3955, 0.8764, 0.8894], ["O", 0.4091, 0.4186, 0.6361], ["La", 0.2475, 0.7147, 0.9273], ["O", 0.358, 0.8684, 0.9869], ["Nb", 0.952, 0.9826, 0.514], ["O", 0.1033, 0.2497, 0.5605], ["O", 0.0656, 0.7423, 0.9592], ["La", 0.02, 0.6412, 0.8323], ["La", 0.7757, 0.2448, 0.5895], ["O", 0.4284, 0.9748, 0.7373], ["O", 0.3637, 0.3139, 0.5499], ["O", 0.9363, 0.8526, 0.817], ["La", 0.0818, 0.1165, 0.9026], ["O", 0.8828, 0.0513, 0.874], ["Nb", 0.2633, 0.3361, 0.6685], ["O", 0.3808, 0.3782, 0.4259], ["O", 0.8475, 0.3838, 0.7073], ["O", 0.5245, 0.9337, 0.6304], ["La", 0.9457, 0.159, 0.7054], ["O", 0.7914, 0.8565, 0.6094], ["Nb", 0.6871, 0.3321, 0.6979], ["O", 0.0901, 0.5422, 0.5516], ["O", 0.5459, 0.2437, 0.9563], ["O", 0.8514, 0.085, 0.5427], ["O", 0.37, 0.523, 0.8844], ["O", 0.0565, 0.7204, 0.6855], ["Nb", 0.2901, 0.8976, 0.8415], ["O", 0.0271, 0.1082, 0.8085], ["La", 0.0513, 0.8583, 0.7445], ["O", 0.559, 0.4313, 0.7188], ["O", 0.8702, 0.8728, 0.4228], ["O", 0.2535, 0.0567, 0.8575], ["O", 0.5342, 0.1673, 0.6027], ["O", 0.2298, 0.413, 0.8221], ["O", 0.9669, 0.2025, 0.9526], ["O", 0.5861, 0.0569, 0.8785], ["O", 0.9046, 0.4188, 0.5853], ["O", 0.3188, 0.7511, 0.4564], ["O", 0.5611, 0.5273, 0.451], ["O", 0.7373, 0.2325, 0.8355], ["Nb", 0.6948, 0.4836, 0.8489], ["Nb", 0.3887, 0.7833, 0.7566], ["La", 0.7534, 0.1925, 0.916], ["O", 0.8559, 0.376, 0.9864], ["O", 0.7123, 0.0282, 0.9567], ["O", 0.2565, 0.5263, 0.9574], ["Nb", 0.5873, 0.1611, 0.8279], ["O", 0.1172, 0.5484, 0.8888], ["La", 0.2502, 0.1624, 0.5171], ["O", 0.1721, 0.794, 0.8624], ["O", 0.9176, 0.5145, 0.4479], ["O", 0.5263, 0.1692, 0.775], ["O", 0.4948, 0.9581, 0.4569], ["O", 0.4652, 0.2501, 0.8533], ["O", 0.9967, 0.9555, 0.6734], ["O", 0.1508, 0.4322, 0.6323], ["La", 0.5247, 0.4974, 0.9356], ["Nb", 0.6219, 0.8157, 0.6028], ["O", 0.0692, 0.8189, 0.613], ["O", 0.1661, 0.0522, 0.7254], ["Nb", 0.8738, 0.0081, 0.8176], ["O", 0.2905, 0.189, 0.6263], ["O", 0.3758, 0.6203, 0.7679], ["O", 0.7446, 0.3373, 0.451], ["O", 0.9249, 0.178, 0.6344], ["La", 0.5143, 0.7656, 0.4791], ["O", 0.666, 0.3422, 0.6442], ["Nb", 0.9044, 0.7992, 0.6551], ["O", 0.7582, 0.5421, 0.5155], ["Nb", 0.3969, 0.0505, 0.6131], ["O", 0.4504, 0.8425, 0.8137], ["O", 0.6765, 0.3901, 0.8963], ["O", 0.6966, 0.5553, 0.9679], ["O", 0.7109, 0.1621, 0.7075], ["O", 0.5827, 0.797, 0.5494], ["O", 0.878, 0.8761, 0.9861], ["La", 0.5932, 0.8416, 0.8688], ["O", 0.8724, 0.0126, 0.7566], ["O", 0.3934, 0.3785, 0.9933], ["O", 0.6947, 0.9807, 0.8115], ["O", 0.2219, 0.214, 0.4533], ["O", 0.3563, 0.0171, 0.5625], ["Nb", 0.0729, 0.4047, 0.5823], ["O", 0.5374, 0.7689, 0.7285], ["La", 0.0388, 0.5058, 0.714], ["Nb", 0.1978, 0.7894, 0.6526], ["O", 0.7219, 0.6951, 0.4468], ["O", 0.6125, 0.3846, 0.566], ["O", 0.6295, 0.1345, 0.4262], ["O", 0.5934, 0.6732, 0.6284], ["O", 0.6311, 0.6282, 0.8706], ["O", 0.0454, 0.6467, 0.7651], ["O", 0.3691, 0.2242, 0.704], ["O", 0.2248, 0.038, 0.9544], ["Nb", 0.7466, 0.5131, 0.4634], ["O", 0.2538, 0.2795, 0.9111], ["O", 0.5937, 0.4455, 0.8065], ["O", 0.4845, 0.7069, 0.9527], ["O", 0.9039, 0.8242, 0.5206], ["O", 0.8938, 0.6431, 0.6326], ["O", 0.9962, 0.0323, 0.4596], ["Nb", 0.2319, 0.4261, 0.8803], ["O", 0.2825, 0.4661, 0.7056], ["O", 0.1174, 0.2862, 0.6916], ["O", 0.8518, 0.5196, 0.8329], ["O", 0.2692, 0.9502, 0.6416], ["O", 0.3016, 0.6783, 0.6333], ["O", 0.2695, 0.2072, 0.785], ["La", 0.4141, 0.3984, 0.7764], ["Nb", 0.4766, 0.3313, 0.5903], ["La", 0.0775, 0.0552, 0.6115], ["O", 0.803, 0.815, 0.6992], ["La", 0.4587, 0.5966, 0.6796], ["O", 0.1235, 0.6278, 0.4269], ["Nb", 0.1098, 0.2636, 0.8074], ["La", 0.6577, 0.9633, 0.7367], ["O", 0.0643, 0.2961, 0.8613], ["Nb", 0.3178, 0.1037, 0.7404], ["La", 0.4052, 0.1243, 0.9125]]}, "structure_after_r2scan": {"lattice_angstrom": [[10.88, 0.0, 0.0], [0.0, 10.88, 0.0], [0.0, 0.0, 33.049]], "sites_fractional": [["Si", 0.9722, 0.979, 0.4125], ["Si", 0.2721, 0.2771, 0.4104], ["Si", 0.0104, 0.5377, 0.4095], ["Si", 0.2323, 0.7231, 0.4147], ["Si", 0.5211, 0.0281, 0.4151], ["Si", 0.7167, 0.2436, 0.4118], ["Si", 0.4808, 0.4771, 0.4103], ["Si", 0.7713, 0.7695, 0.407], ["Si", 0.1203, 0.3814, 0.3733], ["Si", 0.3774, 0.1293, 0.3717], ["Si", 0.1282, 0.8767, 0.3747], ["Si", 0.3723, 0.6239, 0.3712], ["Si", 0.619, 0.3758, 0.3671], ["Si", 0.8715, 0.1328, 0.3745], ["Si", 0.6212, 0.8818, 0.3719], ["Si", 0.8785, 0.6354, 0.3648], ["Si", 0.9998, 0.2517, 0.3312], ["Si", 0.2511, 0.0011, 0.3311], ["Si", 0.0086, 0.7595, 0.3278], ["Si", 0.2478, 0.4992, 0.3294], ["Si", 0.4977, 0.2475, 0.3274], ["Si", 0.7513, 0.004, 0.3304], ["Si", 0.4993, 0.7509, 0.3304], ["Si", 0.7506, 0.5012, 0.3285], ["Si", 0.125, 0.125, 0.288], ["Si", 0.375, 0.375, 0.288], ["Si", 0.125, 0.625, 0.288], ["Si", 0.375, 0.875, 0.288], ["Si", 0.625, 0.125, 0.288], ["Si", 0.875, 0.375, 0.288], ["Si", 0.625, 0.625, 0.288], ["Si", 0.875, 0.875, 0.288], ["Si", 0.0, 0.0, 0.2469], ["Si", 0.25, 0.25, 0.2469], ["Si", 0.0, 0.5, 0.2469], ["Si", 0.25, 0.75, 0.2469], ["Si", 0.5, 0.0, 0.2469], ["Si", 0.75, 0.25, 0.2469], ["Si", 0.5, 0.5, 0.2469], ["Si", 0.75, 0.75, 0.2469], ["Si", 0.125, 0.375, 0.2057], ["Si", 0.375, 0.125, 0.2057], ["Si", 0.125, 0.875, 0.2057], ["Si", 0.375, 0.625, 0.2057], ["Si", 0.625, 0.375, 0.2057], ["Si", 0.875, 0.125, 0.2057], ["Si", 0.625, 0.875, 0.2057], ["Si", 0.875, 0.625, 0.2057], ["Si", 0.0, 0.25, 0.1646], ["Si", 0.25, 0.0, 0.1646], ["Si", 0.0, 0.75, 0.1646], ["Si", 0.25, 0.5, 0.1646], ["Si", 0.5, 0.25, 0.1646], ["Si", 0.75, 0.0, 0.1646], ["Si", 0.5, 0.75, 0.1646], ["Si", 0.75, 0.5, 0.1646], ["Si", 0.125, 0.125, 0.1234], ["Si", 0.375, 0.375, 0.1234], ["Si", 0.125, 0.625, 0.1234], ["Si", 0.375, 0.875, 0.1234], ["Si", 0.625, 0.125, 0.1234], ["Si", 0.875, 0.375, 0.1234], ["Si", 0.625, 0.625, 0.1234], ["Si", 0.875, 0.875, 0.1234], ["Si", 0.9991, 0.004, 0.0829], ["Si", 0.2481, 0.2469, 0.0802], ["Si", 0.0056, 0.497, 0.0812], ["Si", 0.248, 0.7513, 0.0822], ["Si", 0.5033, 0.9957, 0.0811], ["Si", 0.7507, 0.2466, 0.0835], ["Si", 0.5008, 0.5006, 0.0828], ["Si", 0.75, 0.7458, 0.0812], ["Si", 0.119, 0.3656, 0.0359], ["Si", 0.3766, 0.1187, 0.0396], ["Si", 0.1222, 0.8808, 0.0421], ["Si", 0.3726, 0.6231, 0.0416], ["Si", 0.6292, 0.3737, 0.0437], ["Si", 0.8681, 0.1198, 0.0411], ["Si", 0.6218, 0.8653, 0.038], ["Si", 0.8844, 0.6258, 0.0409], ["Si", 0.9576, 0.2642, 0.997], ["Si", 0.2619, 0.9812, 0.9985], ["Si", 0.9861, 0.7746, 1.0], ["Si", 0.2764, 0.4711, 0.0014], ["Si", 0.4926, 0.2618, 0.0026], ["Si", 0.769, 0.9705, 0.9995], ["Si", 0.4694, 0.7654, 0.9967], ["Si", 0.7687, 0.4865, 0.0036], ["O", 0.1076, 0.9472, 0.5341], ["O", 0.2179, 0.8241, 0.7849], ["O", 0.2912, 0.7578, 0.7022], ["La", 0.925, 0.6143, 0.5586], ["O", 0.0306, 0.3529, 0.7698], ["O", 0.3822, 0.8768, 0.8875], ["O", 0.4002, 0.3861, 0.6288], ["La", 0.2413, 0.7141, 0.9282], ["O", 0.3565, 0.8658, 0.9866], ["Nb", 0.9573, 0.9432, 0.5096], ["O", 0.1017, 0.2, 0.5462], ["O", 0.063, 0.7354, 0.9605], ["La", 0.027, 0.6272, 0.8295], ["La", 0.7668, 0.2158, 0.5835], ["O", 0.3912, 0.9719, 0.7445], ["O", 0.3561, 0.2716, 0.5399], ["O", 0.9386, 0.8384, 0.8146], ["La", 0.0815, 0.1099, 0.9018], ["O", 0.8877, 0.044, 0.8703], ["Nb", 0.2548, 0.3024, 0.6595], ["O", 0.3765, 0.3785, 0.4252], ["O", 0.8458, 0.3517, 0.7042], ["O", 0.5168, 0.9034, 0.6264], ["La", 0.935, 0.1248, 0.6977], ["O", 0.7789, 0.8071, 0.6071], ["Nb", 0.6841, 0.3094, 0.6918], ["O", 0.1029, 0.499, 0.5425], ["O", 0.5386, 0.2302, 0.9562], ["O", 0.8712, 0.0384, 0.546], ["O", 0.3863, 0.4969, 0.8818], ["O", 0.0648, 0.6942, 0.6818], ["Nb", 0.2768, 0.8826, 0.8378], ["O", 0.0152, 0.1046, 0.8013], ["La", 0.0204, 0.8239, 0.74], ["O", 0.5515, 0.4014, 0.7141], ["O", 0.8677, 0.8735, 0.4248], ["O", 0.2385, 0.0447, 0.8496], ["O", 0.529, 0.1406, 0.5976], ["O", 0.2433, 0.3912, 0.8194], ["O", 0.9687, 0.1987, 0.9522], ["O", 0.5898, 0.0528, 0.8806], ["O", 0.9076, 0.3782, 0.5712], ["O", 0.3079, 0.7571, 0.4551], ["O", 0.556, 0.5267, 0.4507], ["O", 0.7359, 0.242, 0.8413], ["Nb", 0.6962, 0.4753, 0.8519], ["Nb", 0.3794, 0.762, 0.7537], ["La", 0.7515, 0.1905, 0.9195], ["O", 0.854, 0.3708, 0.9855], ["O", 0.7135, 0.0257, 0.9583], ["O", 0.2633, 0.5218, 0.9556], ["Nb", 0.6008, 0.1518, 0.8293], ["O", 0.1328, 0.5386, 0.8847], ["La", 0.2565, 0.1067, 0.505], ["O", 0.1615, 0.7879, 0.8648], ["O", 0.9129, 0.5138, 0.447], ["O", 0.5626, 0.1625, 0.7735], ["O", 0.4736, 0.9678, 0.4574], ["O", 0.4611, 0.2337, 0.8473], ["O", 0.9708, 0.9262, 0.6642], ["O", 0.1383, 0.3728, 0.6215], ["La", 0.5237, 0.498, 0.939], ["Nb", 0.6075, 0.7789, 0.5995], ["O", 0.0625, 0.7821, 0.6079], ["O", 0.1328, 0.0095, 0.7215], ["Nb", 0.8768, 0.9944, 0.8151], ["O", 0.2828, 0.1612, 0.6142], ["O", 0.3833, 0.5937, 0.7587], ["O", 0.741, 0.3342, 0.4512], ["O", 0.9191, 0.155, 0.6274], ["La", 0.5033, 0.7646, 0.4773], ["O", 0.6728, 0.3293, 0.6383], ["Nb", 0.8997, 0.7587, 0.6504], ["O", 0.7564, 0.5342, 0.5152], ["Nb", 0.391, 0.0208, 0.6069], ["O", 0.4373, 0.8227, 0.8127], ["O", 0.6682, 0.386, 0.9], ["O", 0.7007, 0.5572, 0.9679], ["O", 0.7014, 0.1371, 0.6974], ["O", 0.5669, 0.7672, 0.546], ["O", 0.8782, 0.873, 0.9868], ["La", 0.578, 0.828, 0.8689], ["O", 0.8551, 0.9905, 0.7535], ["O", 0.3923, 0.3739, 0.9932], ["O", 0.693, 0.9779, 0.8138], ["O", 0.2179, 0.2087, 0.4494], ["O", 0.3642, 0.9766, 0.5564], ["Nb", 0.0752, 0.3549, 0.5685], ["O", 0.5341, 0.7808, 0.7316], ["La", 0.0294, 0.4845, 0.7092], ["Nb", 0.1956, 0.7625, 0.647], ["O", 0.7176, 0.6935, 0.4464], ["O", 0.6014, 0.3495, 0.5585], ["O", 0.6246, 0.1333, 0.4271], ["O", 0.5741, 0.639, 0.6263], ["O", 0.6303, 0.6225, 0.872], ["O", 0.0272, 0.6195, 0.7613], ["O", 0.3636, 0.1771, 0.6887], ["O", 0.2224, 0.0296, 0.9533], ["Nb", 0.7421, 0.5106, 0.463], ["O", 0.255, 0.2664, 0.9098], ["O", 0.6032, 0.4423, 0.8067], ["O", 0.4873, 0.7129, 0.9505], ["O", 0.9065, 0.7856, 0.5152], ["O", 0.9049, 0.5985, 0.6296], ["O", 0.0112, 0.0208, 0.4588], ["Nb", 0.2428, 0.4113, 0.8774], ["O", 0.2629, 0.4382, 0.6951], ["O", 0.1216, 0.2398, 0.6893], ["O", 0.8556, 0.515, 0.8405], ["O", 0.2572, 0.9271, 0.6354], ["O", 0.2933, 0.6469, 0.6274], ["O", 0.2602, 0.1979, 0.7727], ["La", 0.4305, 0.3746, 0.7779], ["Nb", 0.4624, 0.2977, 0.5814], ["La", 0.0605, 0.0217, 0.602], ["O", 0.8273, 0.7526, 0.6997], ["La", 0.4393, 0.5638, 0.6762], ["O", 0.1184, 0.6291, 0.4265], ["Nb", 0.1103, 0.2542, 0.8038], ["La", 0.6328, 0.975, 0.7403], ["O", 0.0704, 0.2849, 0.858], ["Nb", 0.28, 0.0873, 0.7289], ["La", 0.4033, 0.1123, 0.9107]]}, "definitions": "The barrier for holes is the channel's valence edge less the insulator's, and that for electrons is the insulator's conduction edge less the channel's. By our own rule, the glass's valence edge passes over one filled level for every 20 anions, which in oxides usually puts it 0.2 to 0.7 eV under the highest, and with nitrogen can put it further. Its conduction edge passes over up to as many empty levels that are spread over fewer than ten atoms.", "run_times": ["r²SCAN and HSE06 on the channel's crystal in our DFT code (8 atoms): 26 s on 16 vCPUs (Intel Xeon).", "melt, quench and vibrations of the glass with PET-MAD, 6 runs (96 atoms): 1,830 to 2,358 s each on 4 vCPUs (AMD EPYC).", "r²SCAN relaxation of the glass in our DFT code, 6 runs (96 atoms): 200 to 916 s each on 16 vCPUs (AMD EPYC).", "levels of the glass in our DFT code, once with HSE06 and twice with dielectric-dependent PBE0, 6 runs (96 atoms): 263 to 400 s each on 16 vCPUs (AMD EPYC, Intel Xeon).", "melt and quench of the insulator on the channel with PET-MAD, 10 runs (212 atoms): 579 to 1,297 s each on 16 vCPUs (AMD EPYC, Intel Xeon).", "r²SCAN relaxation of the stack in our DFT code, 10 runs (212 atoms): 162 to 468 s each on 16 vCPUs (AMD EPYC, Intel Xeon)."]}